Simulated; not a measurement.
{"formula": "SrZn", "space_group": "P6_3/mmc", "property": "electric field gradients and quadrupole couplings", "method": {"name": "r²SCAN+rVV10", "program": "dft", "known_error": "These runs use the DFT code's usual PAW data, as the ground state did."}, "notes": ["The gradients are for atoms at rest. Vzz is the tensor's principal value of largest size. A coupling is the size of eQVzz/h, for the isotope's tabulated quadrupole moment Q (Stone, IAEA, INDC(NDS)-0833, 2021). A site's number counts its element's sites in the structure's order.", "The gradients are those of the magnetic state, whose order, uneven filling of the orbitals or slight distortion can give a site a gradient or an asymmetry that the structure's symmetry forbids. Where it makes a site's atoms differ, the largest is given. An NQR line leaves out the hyperfine field of that order, which would split it."], "caution": "Some of these results are doubtful; see the notes after them.", "structure": {"cell": {"a": 4.465, "c": 15.744}, "sites": [["Sr", "4f", "1/3", "2/3", 0.6199], ["Zn", "2b", 0, 0, 0.25], ["Zn", "2c", "1/3", "2/3", 0.25]], "relaxed_in": "r²SCAN+rVV10", "starting_structure": "a calculated one from the Alexandria database"}, "values": {"sites": {"Sr": {"Vzz_1e21_V_per_m2": 0.4, "asymmetry": 0.0, "isotope": "87Sr", "quadrupole_coupling_size_MHz": 2.93, "highest_NQR_line_MHz": 0.489}, "Zn1": {"Vzz_1e21_V_per_m2": 7.42, "asymmetry": 0.0, "Vzz_axis": "along c", "isotope": "67Zn", "quadrupole_coupling_size_MHz": 21.9, "highest_NQR_line_MHz": 6.57}, "Zn2": {"Vzz_1e21_V_per_m2": 6.7, "asymmetry": 0.0, "Vzz_axis": "along c", "isotope": "67Zn", "quadrupole_coupling_size_MHz": 19.8, "highest_NQR_line_MHz": 5.93}}}, "ground_state": {"method": "r²SCAN+rVV10", "program": "dft", "energy_above_hull_meV_per_atom": 0, "magnetic_order": "ferromagnetic", "kind_of_order_is_decided_in_this_method": false}, "notes_on_the_results": {"notes": ["At Sr, a coarser mesh of k-points may change the gradient by up to a quarter, or by 0.04 × 10²¹ V/m² where it is small.", "The remaining notes are on the crystal's structure and ground state.", "The magnetic order is undecided, since no order with opposed spins was tried. DFT often gives a metal weak moments that the real one lacks, so this one's may not be real."]}, "run_times": {"this_property": ["r²SCAN+rVV10 single point with electric field gradients, 3 runs (8 atoms, 1,944 k-points, spin-polarised): 3.6 to 6.0 min each on 4 vCPUs (Intel Xeon), summing to 14 min.", "r²SCAN+rVV10 search for the lowest filling of the orbitals with electric field gradients (8 atoms, 1,944 k-points, spin-polarised): 14 min on 4 vCPUs (Intel Xeon).", "r²SCAN+rVV10 single point with electric field gradients on a coarser k-mesh as a check, 3 runs (8 atoms, 784 k-points, spin-polarised): 69 to 89 s each on 4 vCPUs (Intel Xeon), summing to 4.0 min.", "r²SCAN+rVV10 search for the lowest filling of the orbitals with electric field gradients on a coarser k-mesh as a check (8 atoms, 784 k-points, spin-polarised): 3.0 min on 4 vCPUs (Intel Xeon).", "Together these used 2.3 vCPU-hours."]}}